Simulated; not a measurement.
{"material": "amorphous SiO₂/largely crystalline HfO₂ with an oxide layer of 75% Ge and 25% Ca", "family": "dipole layers between amorphous silica and largely crystalline hafnia", "design": {"dopant": "Ge", "codopant": "Ca", "share": 25}, "added_cations_1e14_per_cm2": {"Ca": 1.81, "Ge": 5.44}, "method": "Learned potentials made this structure. NEP89 quenched the two films, and PET-MAD relaxed them, and then, with every mass set to 25 u, melted the middle of the stack at 5000 K, held it at 3200 K for 4.5 ps, cooled it to 1400 K in 9 ps and then to 100 K, and relaxed it. r²SCAN at 500 eV (PAW, Γ point, dipole correction) then relaxed it for up to 12 steps, towards 0.12 eV/Å. Atoms tagged 0 stayed where the potentials put them, and those tagged 2 moved as one body. The undoped stacks' and crystalline oxides' values were calculated beforehand in the DFT code, with the same PAW files. A threshold shift is the vacuum step of a blank, which is the same stack with a layer of HfO₂, less this stack's.", "check_against_measurements": "This method missed its check: for six elements, differences between mean shifts were 0.32 V off, where 0.25 was allowed and predicting no change gives 0.44. That supports a large change's direction, and not its size. The other quantities are unchecked. No measured shift was compared for Ca. No measured shift was compared for Ge.", "limits": "There is no silicon channel, gate metal or fixed charge, and the layer was put at the interface by hand. The potentials have no explicit long-range electrostatics. PET-MAD's energies favour large dipoles more than r²SCAN's do, so it probably exaggerates differences between layers. The slab's free faces can set its gap. The melt's height is fixed by an assumed volume for each oxide, which the added thickness mostly repeats.", "note": "This is one small glass. Its step scatters from glass to glass by 0.6 to 1.2 V, depending on the layer, so only the mean of many is a prediction. A state's shares are as the DFT code divides it among the atoms, and another division would give other shares.", "zero_of_the_shifts": "The blank only adds HfO₂ to HfO₂, which should shift nothing, yet its vacuum step lies 0.26 ± 0.05 V from that of the stack with no layer, for an unknown cause. So the zero of these shifts is unsure by about that much, and those from the blank were mostly more negative than the measured ones. This layer's mean shift is negative from the blank and positive from the stack with no layer, so the calculation doesn't show which way it moves a threshold.", "threshold_shift_of_all_cells_V": {"mean": -0.26, "standard_error": 0.087, "cells": 128, "mean_from_the_stack_with_no_layer": 0.005}, "r2SCAN": {"vacuum_step_hafnia_less_silica_eV": -3.53, "slab_gap_eV": 2.345, "highest_filled_state_shares": {"O": 0.95, "Si": 0.04, "Hf": 0.0, "Ca": 0.01, "Ge": 0.0}, "lowest_empty_state_shares": {"O": 0.39, "Si": 0.0, "Hf": 0.61, "Ca": 0.0, "Ge": 0.0}, "threshold_shift_V": 1.85, "largest_force_left_eV_per_angstrom": 0.095, "dopants": {"Ca": {"effective_coordination_number": 4.23, "oxygen_bond_angstrom": 2.327, "share_of_its_oxygens_on_Si": 0.5, "share_of_its_oxygens_on_Hf": 0.25}, "Ge": {"effective_coordination_number": 4.09, "oxygen_bond_angstrom": 1.765, "share_of_its_oxygens_on_Si": 0.14, "share_of_its_oxygens_on_Hf": 0.77}}, "Si_O_Si_bridges": 44, "oxygens_on_one_Si": 8, "O_O_bonds": 0}, "structure_from_the_learned_potentials": {"cell_angstrom": [10.5, 10.5, 29.0], "elements": "O O Si O O Si O Si Si O O O Si O O O O O O O O O O Si O O O O O Si Si O Si Si O O O O Si O O O O Si Si O Si Si Si O O Si Si O Si O O O Si O O O Si O Si O O Si O O O Si O O Hf O O O Hf O Hf O O O O O O Hf O O Hf O O O O O Hf O Hf O Hf O Hf O Hf Hf O Hf Hf Hf O Hf O O Hf O O Hf O Hf O Hf O O O O O O O O Hf Hf O Hf O O O O Hf O Hf O O O O Ca O Ge Ge O O Ge O Ge Ca O O O O O O O Ge O O Ge", "tags": "1011100100000111101111000110011001011110001000101000001011010010000110101212212112111221121111211222112222122221212121221122122111121112222112121111111111111111111111", "positions_angstrom": [[6.986, 7.724, 11.347], [4.267, 9.809, 8.716], [3.483, 1.137, 11.64], [10.126, 6.136, 12.792], [3.182, 6.797, 16.784], [1.011, 0.326, 6.668], [6.202, 9.382, 6.795], [9.615, 10.475, 11.896], [4.406, 6.244, 7.137], [1.91, 1.123, 5.567], [3.037, 5.492, 7.528], [6.726, 3.792, 5.108], [10.164, 8.204, 6.556], [1.109, 6.342, 9.924], [8.86, 0.059, 13.261], [3.276, 10.085, 12.224], [5.37, 3.894, 12.224], [7.624, 4.59, 7.526], [2.216, 8.924, 10.159], [8.737, 9.661, 10.747], [2.431, 0.548, 19.51], [2.714, 0.994, 10.171], [8.337, 10.475, 7.786], [10.288, 6.881, 9.097], [7.386, 8.302, 8.834], [1.881, 3.946, 9.262], [9.911, 1.452, 11.223], [5.408, 3.419, 7.389], [9.9, 5.67, 8.091], [2.027, 9.145, 11.765], [6.533, 7.058, 12.724], [10.489, 1.35, 7.374], [3.357, 1.663, 6.094], [1.864, 5.004, 10.483], [8.288, 2.269, 6.454], [1.147, 4.353, 11.787], [3.373, 5.244, 11.023], [0.663, 2.472, 17.865], [8.068, 8.27, 10.313], [9.252, 4.658, 5.604], [2.946, 2.609, 7.375], [0.332, 9.541, 5.943], [0.568, 9.76, 12.038], [2.288, 4.052, 7.703], [7.985, 3.82, 6.136], [8.599, 2.178, 9.09], [5.965, 2.833, 11.144], [4.647, 9.438, 7.175], [2.764, 10.16, 9.253], [0.233, 6.815, 5.921], [1.908, 10.267, 7.893], [6.268, 4.406, 8.379], [8.918, 1.454, 7.692], [4.84, 5.424, 5.771], [8.832, 2.504, 10.673], [10.433, 8.205, 8.17], [2.035, 7.727, 12.582], [6.232, 3.74, 9.816], [7.622, 9.087, 7.449], [9.201, 7.118, 10.237], [4.16, 0.255, 6.322], [5.475, 5.844, 8.346], [10.125, 4.558, 12.274], [4.175, 7.852, 6.928], [10.364, 5.351, 6.559], [8.543, 8.26, 6.396], [1.026, 4.237, 6.702], [4.302, 5.134, 12.339], [5.02, 6.569, 12.46], [4.233, 2.712, 5.178], [7.443, 2.297, 11.518], [5.255, 3.833, 5.793], [7.731, 8.028, 19.324], [6.67, 0.815, 23.832], [6.859, 2.539, 19.722], [6.673, 4.314, 23.842], [1.419, 0.813, 23.833], [8.597, 2.813, 18.923], [2.714, 9.555, 23.464], [2.2, 8.31, 18.542], [4.162, 7.707, 18.327], [9.44, 2.562, 22.073], [5.622, 0.956, 20.259], [7.791, 9.241, 16.398], [5.334, 6.204, 15.302], [9.112, 7.814, 23.885], [6.718, 6.061, 21.88], [4.4, 4.39, 18.294], [5.867, 4.322, 20.121], [6.715, 9.564, 21.875], [1.261, 6.122, 19.638], [0.066, 0.841, 20.258], [5.021, 8.644, 16.524], [5.33, 7.705, 20.245], [6.719, 2.571, 21.878], [0.074, 7.982, 14.934], [7.998, 4.465, 14.582], [1.467, 6.059, 21.88], [2.717, 2.558, 23.466], [6.671, 7.816, 23.834], [6.52, 9.49, 19.806], [9.269, 4.06, 16.496], [7.966, 9.561, 23.459], [4.187, 9.557, 22.073], [0.053, 0.812, 22.359], [7.967, 2.56, 23.463], [2.546, 9.252, 15.556], [7.967, 6.061, 23.466], [2.716, 6.056, 23.468], [0.052, 7.811, 22.36], [3.86, 7.808, 23.89], [4.144, 1.098, 18.632], [3.865, 4.307, 23.892], [3.789, 4.238, 16.419], [5.301, 7.809, 22.363], [0.288, 7.78, 20.281], [4.189, 6.059, 22.08], [6.879, 6.278, 19.744], [1.419, 7.808, 23.836], [0.056, 4.312, 22.363], [0.321, 6.313, 17.693], [0.966, 9.608, 19.619], [9.112, 0.809, 23.884], [9.438, 9.563, 22.067], [5.59, 2.633, 18.18], [3.86, 0.803, 23.886], [1.469, 2.568, 21.879], [1.873, 6.304, 14.95], [0.557, 4.328, 20.147], [3.204, 2.977, 19.164], [1.44, 7.87, 16.397], [5.306, 4.311, 22.367], [3.73, 0.87, 16.772], [1.333, 2.41, 19.718], [7.758, 0.25, 18.84], [4.192, 2.561, 22.079], [1.465, 9.559, 21.876], [9.115, 4.31, 23.886], [5.301, 0.809, 22.36], [8.164, 6.243, 16.061], [6.631, 7.657, 15.709], [1.422, 4.311, 23.841], [4.798, 9.64, 18.753], [9.44, 6.061, 22.076], [9.533, 3.772, 13.563], [4.412, 2.624, 14.47], [5.609, 6.157, 18.141], [4.115, 10.008, 15.692], [0.83, 7.057, 13.647], [3.105, 2.149, 12.776], [8.446, 5.455, 18.868], [9.212, 5.658, 17.347], [7.372, 5.775, 13.268], [8.758, 10.158, 17.48], [7.395, 0.715, 14.579], [10.352, 9.513, 17.885], [3.595, 4.799, 13.777], [9.262, 4.064, 10.965], [3.181, 5.845, 19.237], [6.804, 3.014, 14.784], [8.939, 1.195, 16.556], [6.667, 8.215, 13.876], [3.636, 5.696, 15.343], [5.021, 1.532, 11.108], [5.135, 0.316, 14.598], [9.503, 2.583, 17.458]]}, "structure_after_r2SCAN": {"cell_angstrom": [10.5, 10.5, 29.0], "elements": "O O Si O O Si O Si Si O O O Si O O O O O O O O O O Si O O O O O Si Si O Si Si O O O O Si O O O O Si Si O Si Si Si O O Si Si O Si O O O Si O O O Si O Si O O Si O O O Si O O Hf O O O Hf O Hf O O O O O O Hf O O Hf O O O O O Hf O Hf O Hf O Hf O Hf Hf O Hf Hf Hf O Hf O O Hf O O Hf O Hf O Hf O O O O O O O O Hf Hf O Hf O O O O Hf O Hf O O O O Ca O Ge Ge O O Ge O Ge Ca O O O O O O O Ge O O Ge", "tags": "1011100100000111101111000110011001011110001000101000001011010010000110101212212112111221121111211222112222122221212121221122122111121112222112121111111111111111111111", "positions_angstrom": [[6.988, 7.845, 11.349], [4.267, 9.809, 8.716], [3.455, 1.157, 11.64], [10.018, 6.186, 12.734], [2.966, 6.946, 16.757], [1.011, 0.326, 6.668], [6.202, 9.382, 6.795], [9.597, 10.498, 11.892], [4.406, 6.244, 7.137], [1.91, 1.123, 5.567], [3.037, 5.492, 7.528], [6.726, 3.792, 5.108], [10.164, 8.204, 6.556], [1.102, 6.36, 9.927], [8.824, 0.008, 13.253], [3.252, 10.108, 12.237], [5.323, 3.954, 12.216], [7.624, 4.59, 7.526], [2.205, 8.952, 10.159], [8.774, 9.702, 10.702], [2.137, 0.814, 19.405], [2.733, 1.007, 10.159], [8.337, 10.475, 7.786], [10.288, 6.881, 9.097], [7.386, 8.302, 8.834], [1.842, 3.936, 9.256], [9.871, 1.5, 11.28], [5.408, 3.419, 7.389], [9.9, 5.67, 8.091], [2.007, 9.178, 11.753], [6.42, 7.198, 12.679], [10.489, 1.35, 7.374], [3.357, 1.663, 6.094], [1.817, 5.0, 10.463], [8.288, 2.269, 6.454], [1.082, 4.396, 11.787], [3.33, 5.234, 10.977], [0.379, 2.696, 17.835], [8.087, 8.31, 10.292], [9.252, 4.658, 5.604], [2.946, 2.609, 7.375], [0.332, 9.541, 5.943], [0.558, 9.8, 12.054], [2.288, 4.052, 7.703], [7.985, 3.82, 6.136], [8.599, 2.178, 9.09], [5.932, 2.867, 11.155], [4.647, 9.438, 7.175], [2.769, 10.17, 9.238], [0.233, 6.815, 5.921], [1.908, 10.267, 7.893], [6.268, 4.406, 8.379], [8.918, 1.454, 7.692], [4.84, 5.424, 5.771], [8.796, 2.521, 10.667], [10.433, 8.205, 8.17], [1.986, 7.751, 12.565], [6.214, 3.738, 9.819], [7.622, 9.087, 7.449], [9.199, 7.138, 10.238], [4.16, 0.255, 6.322], [5.475, 5.844, 8.346], [10.049, 4.602, 12.236], [4.175, 7.852, 6.928], [10.364, 5.351, 6.559], [8.543, 8.26, 6.396], [1.026, 4.237, 6.702], [4.248, 5.195, 12.288], [4.944, 6.645, 12.35], [4.233, 2.712, 5.178], [7.412, 2.326, 11.545], [5.255, 3.833, 5.793], [7.437, 8.296, 19.335], [6.39, 1.1, 23.792], [6.559, 2.812, 19.666], [6.394, 4.6, 23.802], [1.139, 1.098, 23.792], [8.302, 3.035, 18.855], [2.435, 9.84, 23.423], [1.903, 8.519, 18.479], [3.885, 7.952, 18.262], [9.161, 2.848, 22.033], [5.324, 1.234, 20.219], [7.544, 9.424, 16.329], [5.094, 6.399, 15.27], [8.832, 8.1, 23.844], [6.439, 6.346, 21.84], [4.106, 4.654, 18.249], [5.566, 4.59, 20.104], [6.435, 9.85, 21.835], [0.985, 6.403, 19.596], [-0.204, 1.111, 20.234], [4.807, 8.834, 16.515], [5.036, 7.976, 20.211], [6.44, 2.856, 21.838], [-0.078, 8.079, 14.827], [7.889, 4.587, 14.538], [1.187, 6.344, 21.84], [2.437, 2.844, 23.426], [6.391, 8.101, 23.793], [6.204, 9.76, 19.756], [9.046, 4.268, 16.461], [7.687, 9.846, 23.418], [3.907, 9.842, 22.033], [-0.227, 1.098, 22.318], [7.688, 2.846, 23.422], [2.358, 9.406, 15.532], [7.688, 6.347, 23.425], [2.436, 6.342, 23.428], [-0.228, 8.097, 22.319], [3.581, 8.094, 23.85], [3.86, 1.359, 18.544], [3.585, 4.592, 23.852], [3.549, 4.4, 16.381], [5.022, 8.094, 22.322], [0.016, 8.062, 20.252], [3.91, 6.344, 22.039], [6.584, 6.542, 19.7], [1.139, 8.094, 23.795], [-0.224, 4.597, 22.323], [0.047, 6.529, 17.663], [0.677, 9.874, 19.534], [8.832, 1.094, 23.843], [9.159, 9.848, 22.027], [5.309, 2.907, 18.136], [3.58, 1.089, 23.846], [1.19, 2.854, 21.839], [1.697, 6.391, 14.897], [0.275, 4.606, 20.113], [2.92, 3.229, 19.108], [1.252, 7.987, 16.299], [5.026, 4.596, 22.326], [3.525, 1.072, 16.685], [1.058, 2.679, 19.67], [7.407, 0.503, 18.738], [3.912, 2.846, 22.039], [1.186, 9.845, 21.836], [8.835, 4.595, 23.846], [5.021, 1.094, 22.32], [7.925, 6.433, 16.021], [6.396, 7.828, 15.639], [1.143, 4.597, 23.8], [4.485, 9.902, 18.718], [9.16, 6.347, 22.036], [9.417, 3.855, 13.536], [4.267, 2.75, 14.422], [5.334, 6.403, 18.113], [3.922, 10.183, 15.632], [0.694, 7.148, 13.555], [3.013, 2.189, 12.735], [8.134, 5.691, 18.822], [8.946, 5.863, 17.315], [7.257, 5.959, 13.305], [8.434, 10.402, 17.408], [7.241, 0.842, 14.324], [10.012, 9.81, 17.898], [3.504, 4.909, 13.719], [9.204, 4.09, 10.929], [2.894, 6.088, 19.226], [6.686, 3.149, 14.722], [8.671, 1.414, 16.467], [6.414, 8.381, 13.814], [3.434, 5.823, 15.276], [5.013, 1.549, 11.181], [4.981, 0.462, 14.561], [9.224, 2.776, 17.403]]}, "run_times": ["melt and quench of 2 cells with the learned potential PET-MAD, 64 runs (166 atoms): 2,285 to 4,811 s each on 4 vCPUs (AMD EPYC, Intel Xeon).", "r²SCAN relaxation, 128 runs (166 atoms): 95 to 694 s each on 16 vCPUs (AMD EPYC, Intel Xeon).", "HSE06 single point, 4 runs (166 atoms): 393 to 558 s each on 16 vCPUs (AMD EPYC)."]}